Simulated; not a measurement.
{"formula": "Gd2Mo4O15", "space_group": "P-1", "property": "a calculation that gave no result", "of": {"calculation": "magnetocrystalline anisotropy", "settings": {"functional": "r2SCAN", "self-consistent": true}}, "method": {"name": "magnetocrystalline anisotropy, for the crystal as relaxed in r²SCAN", "program": "dft"}, "notes": ["The remaining notes are on the crystal's structure and ground state.", "The gap in r²SCAN is typically 20 to 30% too narrow, by our tests.", "r²SCAN can choose the wrong magnetic order, or give one to a crystal that really has none."], "caution": "The crystal's structure or ground state is in some doubt; see the notes after the results.", "structure": {"cell": {"a": 9.343, "b": 10.925, "c": 11.472, "alpha": 104.43, "beta": 109.25, "gamma": 108.98}, "sites": [["Gd", "2i", 0.2142, 0.5561, 0.5895], ["Gd", "2i", 0.2355, 0.724, 0.1754], ["Gd", "2i", 0.3358, 0.1598, 0.7981], ["Mo", "2i", 0.0664, 0.3687, 0.2023], ["Mo", "2i", 0.0859, 0.8116, 0.4473], ["Mo", "2i", 0.0885, 0.032, 0.1818], ["Mo", "2i", 0.2666, 0.4823, 0.9188], ["Mo", "2i", 0.4153, 0.2772, 0.5187], ["Mo", "2i", 0.4768, 0.0654, 0.1338], ["O", "1a", 0, 0, 0], ["O", "2i", 0.03, 0.4348, 0.3419], ["O", "2i", 0.034, 0.6595, 0.4881], ["O", "2i", 0.0529, 0.4204, 0.8864], ["O", "2i", 0.0955, 0.0048, 0.8014], ["O", "2i", 0.1034, 0.1993, 0.666], ["O", "2i", 0.1085, 0.8784, 0.1671], ["O", "2i", 0.1199, 0.7133, 0.9491], ["O", "2i", 0.1486, 0.2453, 0.225], ["O", "2i", 0.189, 0.9656, 0.5939], ["O", "2i", 0.2196, 0.5101, 0.1984], ["O", "2i", 0.2273, 0.8081, 0.3775], ["O", "2i", 0.2453, 0.1179, 0.3807], ["O", "2i", 0.2896, 0.517, 0.7825], ["O", "2i", 0.3258, 0.1101, 0.1651], ["O", "2i", 0.3345, 0.3546, 0.9448], ["O", "2i", 0.3322, 0.7861, 0.7523], ["O", "2i", 0.3409, 0.4036, 0.5474], ["O", "2i", 0.3835, 0.6448, 0.0654], ["O", "2i", 0.4161, 0.0599, 0.9603], ["O", "2i", 0.4159, 0.6648, 0.5213], ["O", "2i", 0.4537, 0.9269, 0.1983], ["O", "2i", 0.4739, 0.2354, 0.6619]], "relaxed_in": "r²SCAN", "starting_structure": "a measured one from the Crystallography Open Database"}, "ground_state": {"method": "r²SCAN", "program": "dft", "energy_above_hull_meV_per_atom": 0, "magnetic_order": "antiferromagnetic", "kind_of_order_is_decided_in_this_method": false}, "notes_on_the_results": {"notes": ["The anisotropy is not settled, since the spins' response to spin–orbit coupling comes out unstable. An unstable response may be the method's fault, or the calculated collinear order may be no minimum.", "The remaining notes are on the crystal's structure and ground state.", "The magnetic order is undecided, since the lowest states are too close to rank with confidence."]}, "run_times": {"this_calculation": ["r²SCAN single point with force-theorem magnetic anisotropy, stopped by an error, 3 runs (63 atoms, 12 k-points, spin-polarised): 7.8 to 22 min each on 16 vCPUs (AMD EPYC), summing to 39 min."]}}